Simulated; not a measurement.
{"formula": "Rb2ThF6", "space_group": "P-62m", "property": "point defect", "of": {"defect": "Th on Rb's site"}, "method": {"name": "HSE06 supercell at one k-point, with the atoms held where r²SCAN left them after a search in PBEsol, and corrected for its size", "program": "VASP 6.6.1, with our DFT code for the band gap and the permittivities, and pydefect 0.10.1 for the correction"}, "notes": ["Charges from +3 to −1 were calculated, in a supercell of 54 atoms whose images lie 10.3 Å apart. There, at one mean-value k-point, away from Γ, VASP relaxed 23 defect structures with PBEsol, and then, with r²SCAN, the best at each charge that the defect held. A relaxation stops, often at its first step in the second functional, once it is predicted to gain under 4 meV more in the first or 8 meV in the second, and that gain is counted. One that runs out of steps may have up to 50 meV left. The size correction (after Kumagai and Oba) uses a static permittivity of 5.9 to 11.5 by axis.", "The remaining notes are on the crystal's structure and ground state.", "The gap of a halide in r²SCAN is typically 25 to 35% too narrow, by our tests."], "caution": "Some of these results are doubtful; see the notes after them.", "structure": {"cell": {"a": 6.854, "c": 3.837}, "sites": [["Rb", "2c", "1/3", "2/3", 0], ["Th", "1b", 0, 0, 0.5], ["F", "3f", 0.2201, 0, 0], ["F", "3g", 0.6657, 0, 0.5]], "relaxed_in": "r²SCAN", "starting_structure": "a measured one from the Crystallography Open Database"}, "values": {"stable_charges": null, "transition_levels": null}, "ground_state": {"method": "r²SCAN", "program": "our DFT code", "energy_above_hull_meV_per_atom": 0, "magnetic_order": "none"}, "notes_on_the_results": {"notes": ["VASP then ran HSE06 on five of the defect's structures and on the perfect cell, with the atoms held. Those are the states that were stable in r²SCAN or might become so, with any other spin that lay lowest in PBEsol but that neither of the two could hold, and the hybrid hasn't tested any other charge. The valence-band top is the perfect cell's highest level, moved by r²SCAN's step from its k-point to the true top, and the gap of 8.7 eV is HSE06's by our DFT code. These values leave out spin–orbit coupling, which narrows the ground state's gap by 0.04 eV.", "Its levels in HSE06 aren't settled, since not every run finished soundly.", "Counting from the valence-band top, the study from r²SCAN's energies, in the same gap, has (+3/+2) at 7.23 eV; (+2/0) at 7.83 eV; (0/−1) at 8.23 eV. Not all of that study's levels are settled.", "These further numbers aren't settled. By HSE06's own states, at +3, +1, 0 and −1, (+3/0) lies 0.90 eV below the conduction-band bottom, and (0/−1) lies 0.25 eV below the conduction-band bottom."], "on_the_method": {"known_error": "This sort of defect wasn't checked systematically, but donors' levels deeper than 0.1 eV were 0.3 eV from measured ones on average, and anion vacancies' 0.5 eV."}}, "run_times": {"this_property": ["Our DFT code, r²SCAN single point (9 atoms, 96 k-points): 7 s on 4 vCPUs (AMD EPYC).", "Our DFT code, HSE06 single point with band energies (9 atoms, 45 k-points, bands at 3 k-points): 20 s on 16 vCPUs (AMD EPYC).", "Our DFT code, r²SCAN single point with band energies (9 atoms, 200 k-points, bands at 4 k-points): 10 s on 4 vCPUs (AMD EPYC).", "Our DFT code, r²SCAN DFPT Γ-point phonons, permittivity and Born charges with their ground state (9 atoms, 96 k-points, further k-points of its own for the field's response): 19 s on 16 vCPUs (AMD EPYC).", "pydefect, finite-size charge corrections, 27 runs: 1 to 5 s each on 4 vCPUs, summing to 64 s.", "Its runs, timed or not, include those on the perfect crystal, and the semilocal search for the defect's structures."]}}